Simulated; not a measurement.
{"formula": "SnS", "space_group": "P4/nmm", "property": "orbital make-up of the electronic states", "method": {"name": "r²SCAN+rVV10, with Löwdin's projections of the states", "program": "our DFT code", "known_error": "In our tests on 61 crystals, our DFT code and VASP agreed within 0.05 eV on a centre and 1 point on a share nine times in ten, but another choice of orbitals often changes a share by 10 to 60% of itself, and typically moves a centre by 0.1 eV, or by 0.3 for an early metal's d and 0.7 for a metal's p."}, "notes": ["Our DFT code projects the states on free atoms' orbitals, made orthogonal by Löwdin's method, and our own script averages over energy, so counts and shares are approximate.", "A shell's centre is the mean energy of the middle 80% of its filled states, over all its element's atoms, and its marks are the means around their 10% and 90% points. Its count includes its share of the bonds, so a formally empty shell has one too.", "Energies are from the valence-band top, and states are counted down to −17 eV. A shell may have gaps between its marks, so its centre is a mean and needn't be a level. Weight in a distant band can pull a mark far out, and the centre too.", "The shares of the highest filled and the lowest empty state are means over any states that are degenerate with them. Those within 0.3 eV can differ, since a flatter band nearby can outweigh that state.", "The rest of the states lies in shells that aren't named, such as most elements' outer s, or in no orbital, as between the atoms.", "These states are calculated without spin–orbit coupling, which would split Sn 5p."], "caution": "The crystal's structure or ground state is in some doubt; see the notes after the results.", "values": {"filled_shells": {"Sn 5s": {"electrons_per_atom": 1.8, "centre_eV": -5.55, "lower_mark_eV": -9.2, "upper_mark_eV": -0.9}, "Sn 5p": {"electrons_per_atom": 1.7, "centre_eV": null, "lower_mark_eV": null, "upper_mark_eV": -0.9}, "S 3p": {"electrons_per_atom": 4.6, "centre_eV": -3.1, "lower_mark_eV": -6.6, "upper_mark_eV": -0.9}}, "shares_within_0.3_eV_of_the_valence_band_top_percent": {"S 3p": 50, "Sn 5p": 33, "Sn 5s": 13, "the rest": 4}, "shares_within_0.3_eV_of_the_conduction_band_bottom_percent": {"Sn 5p": 37, "S 3p": 35, "Sn 5s": 24, "the rest": 4}, "shares_of_the_highest_filled_state_percent": {"S 3p": 49, "Sn 5p": 38, "Sn 5s": 9, "the rest": 3}, "shares_of_the_lowest_empty_state_percent": {"S 3p": 48, "Sn 5s": 28, "Sn 5p": 21, "the rest": 3}}, "structure": {"origin_choice": 2, "cell": {"a": 4.032, "c": 6.29}, "sites": [["Sn", "2c", 0.25, 0.25, 0.24], ["S", "2c", 0.25, 0.25, 0.8325]], "relaxed_in": "r²SCAN+rVV10", "starting_structure": "a calculated one from the Alexandria database"}, "ground_state": {"method": "r²SCAN+rVV10", "program": "our DFT code", "energy_above_hull_meV_per_atom": 62, "magnetic_order": "none"}, "notes_on_the_results": {"notes": ["Part of Sn 5p lies far down, among the s bands, which pull its lower mark down to −12.9 eV, and can pull its centre too, which comes out at −4.20 eV, so neither is given as a value.", "The remaining notes are on the crystal's structure and ground state.", "The crystal lies 62 meV per atom above another structure of this formula, a measured one (COD 8104281) in space group Pnma.", "At its size, the gap in r²SCAN+rVV10 is typically 20 to 40% too narrow, by our tests, and can be under half the real one."]}, "run_times": {"this_property": ["Our DFT code, r²SCAN+rVV10 single point with density of states (4 atoms, 245 k-points, 1,764-point k-mesh for the density of states): 11 s on 4 vCPUs (AMD EPYC)."]}}